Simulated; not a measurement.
{"formula": "LiBaLaS3", "space_group": "Pnma", "property": "Bader charges", "method": {"name": "r²SCAN+rVV10, with Bader's analysis of the density", "program": "our DFT code", "known_error": "In our tests on over 100 crystals, our DFT code's and VASP's mean charges of an element differed by 0.01 e in the median, and by about 0.3 e at most, in perchlorates, where our DFT code's match a calculation with all the electrons."}, "notes": ["Sites are numbered by element in the order of the structure's list, and are given only where an element's atoms differ by 0.05 e or more.", "A Bader charge is not an oxidation state: in a salt it's usually smaller, and in an alloy it also counts how the atoms share the space.", "Our own script averages the atoms' charges, and gives any maximum of the density on a bond between two like atoms of a non-metal or metalloid to those atoms.", "The remaining notes are on the crystal's structure and ground state.", "The gap in r²SCAN+rVV10 is typically 20 to 30% too narrow, by our tests."], "caution": "The crystal's structure or ground state is in some doubt; see the notes after the results.", "values": {"mean_charges_e": {"Li": 0.87, "Ba": 1.46, "La": 1.93, "S": -1.42}, "charges_of_unlike_sites_e": {"S1": -1.42, "S2": -1.46, "S3": -1.38}, "mean_basin_volumes_Å3": {"Li": 3.3, "Ba": 26.1, "La": 21.2, "S": 31.1}}, "structure": {"cell": {"a": 11.392, "b": 4.325, "c": 11.675}, "sites": [["Li", "4c", 0.2505, 0.25, 0.2098], ["Ba", "4c", 0.3181, 0.25, 0.495], ["La", "4c", -0.0089, 0.25, 0.6788], ["S", "4c", 0.0485, 0.25, 0.1525], ["S", "4c", 0.2287, 0.25, 0.7935], ["S", "4c", 0.3883, 0.25, 0.0561]], "relaxed_in": "r²SCAN+rVV10", "starting_structure": "a calculated one from the Open Quantum Materials Database"}, "ground_state": {"method": "r²SCAN+rVV10", "program": "our DFT code", "energy_above_hull_meV_per_atom": 0, "magnetic_order": "none"}, "notes_on_the_results": {"notes": ["The remaining notes are on the crystal's structure and ground state.", "The crystal's relaxation moved far from the starting structure.", "Learned potentials relaxed some other structures of this formula and put them higher, and DFT didn't calculate them, so one may still be lower."]}, "run_times": {"this_property": ["Our DFT code, r²SCAN+rVV10 single point with Bader charges (24 atoms, 84 k-points): 17 s on 16 vCPUs (Intel Xeon)."]}}